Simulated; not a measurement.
{"formula": "Sr4MgRe2O12", "space_group": "R-3m", "property": "point defect", "of": {"defect": "Sr vacancy", "site": ["Sr", "6c", 0, 0, 0.1324]}, "method": {"name": "r²SCAN supercell at one k-point, searched from several starting structures in PBEsol, corrected for its size, and set against HSE06's band edges", "program": "VASP 6.6.1, with our DFT code for the band edges and the permittivity, and pydefect 0.10.1 for the correction"}, "notes": ["The band edges are HSE06's, by our DFT code, 3.2 eV apart. Aligned by the mean electrostatic potential, HSE06's valence-band top lies 0.72 eV below r²SCAN's, and its conduction-band bottom 0.30 eV above r²SCAN's, whose gap is 2.16 eV with the supercell's settings. These values leave out spin–orbit coupling, which narrows the ground state's gap by 0.04 eV. Unless it is said below, a deep level stays put while those edges move, so its depth changes by that edge's shift.", "Each charge's spin was chosen at a k-point that splits degenerate levels, and in PBEsol unless another came close there, so a higher one may be the true one. Only the nearest neighbours are listed, so longer bonds may be left out.", "The remaining notes are on the crystal's structure and ground state.", "The gap in r²SCAN is typically 20 to 30% too narrow, by our tests."], "caution": "Some of these results are doubtful; see the notes after them.", "values": {"stable_charges": null, "transition_levels": null, "formation_energy_with_fermi_level_at_valence_band_top_eV": null, "formation_energy_with_fermi_level_in_mid_gap_eV": null}, "structure": {"cell": {"a": 5.534, "c": 26.797}, "sites": [["Sr", "6c", 0, 0, 0.1324], ["Sr", "6c", 0, 0, 0.2915], ["Mg", "3a", 0, 0, 0], ["Re", "6c", 0, 0, 0.4206], ["O", "18h", 0.1591, 0.8409, 0.623], ["O", "18h", 0.1622, 0.8378, 0.4563]], "relaxed_in": "r²SCAN", "starting_structure": "a calculated one from the Materials Cloud three-dimensional crystals database, as copied in the data set Massive Atomic Diversity"}, "ground_state": {"method": "r²SCAN", "program": "our DFT code", "energy_above_hull_meV_per_atom": 0, "magnetic_order": "none"}, "notes_on_the_results": {"notes": ["Charges from +2 to −2 were calculated, in a supercell of 57 atoms whose images lie 9.5 Å apart. There, at one mean-value k-point, away from Γ, VASP relaxed 33 defect structures with PBEsol, and then, with r²SCAN, the best at each charge that the defect held. A relaxation stops, often at its first step in the second functional, once it is predicted to gain under 4 meV more in the first or 8 meV in the second, and that gain is counted. One that runs out of steps may have up to 50 meV left. The size correction (after Kumagai and Oba) uses a static permittivity of 22 to 27 by axis. Of two sites it is on the one that is lowest at a charge of −2, by 0.67 eV in PBEsol. Its other charges were started only there, and on another site its levels may differ.", "The defect's levels aren't settled, since the perfect crystal itself gains by the distortion that the defect sets off.", "What follows is what came out all the same, and none of it is settled. Started from the distortion around one of the defect's states, the perfect supercell falls by 0.36 eV in PBEsol, and each state's energy may hold a gain of that kind. As the Fermi level rises through the gap, the defect's charge goes from +2 to 0, then −2. (+2/0) lies 0.73 eV above the valence-band top and 2.45 eV below the conduction-band bottom. It takes more than one electron at once (negative U), and there the charge +1 lies 0.38 eV higher. (0/−2) lies 1.07 eV above the valence-band top and 2.11 eV below the conduction-band bottom. It takes more than one electron at once (negative U), and there the charge −1 lies 0.14 eV higher with its hole self-trapped (and its self-interaction taken out).", "At a charge of −2, its 12 nearest O (at first 2.66 to 2.91 Å away) move by up to 0.3 Å outwards and 0.2 Å inwards. At a charge of 0, its 12 nearest O (at first 2.66 to 2.91 Å away) move by up to 0.3 Å outwards and 0.2 Å inwards, and two O have formed a bond of 1.49 Å. At a charge of +2, with two unpaired electrons and 88% of the atoms' spin on two O, one O atom nearby moves 1.1 Å towards the site, and then has 1 O at 1.24 Å, while 3 other O atoms move 0.6 to 1.1 Å towards the site.", "Formation energy, not settled: 1.80 eV with the Fermi level in mid-gap (1.37 eV at the valence-band top and −1.39 eV at the conduction-band bottom), under the conditions of growth that favour the defect most, with a chemical potential, counted from the element at 0 K, of −5.73 eV for Sr, in equilibrium with O₂ gas at 1000 K and 1 bar, solid MgO from the Materials Project and solid SrRe₂O₈ (structure by analogy). Under the conditions that favour it least, it costs 1.48 eV more. Where the energy is below zero, the defect would form until it had moved the Fermi level.", "At a charge of +2 the defect can capture an electron from the conduction-band bottom, which frees 2.07 eV. Its luminescence isn't settled, since its levels aren't, so these numbers are only for information. The atoms then move, by 4.6 amu^½ Å in mass-weighted distance, and give 1.37 eV to phonons, so the emission peaks at 0.70 eV. Of that relaxation, 0.42 eV is the correction for the cell's size, mostly for the ions' polarisation beyond it. The motion and its forces are only those within the cell. By the forces that set off that motion, the phonons' mean energy is 85 meV, and so the Huang–Rhys factor is 16. That makes the band 0.81 eV wide at half its height in the cold, and 0.84 eV at 300 K. The two states' parabolas cross 0.09 eV up, which is the classical barrier to capture without light. Any error in HSE06's gap passes into these energies. This capture is at the level (+2/+1), 1.11 eV above the valence-band top and 2.07 eV below the conduction-band bottom. That isn't among the levels above, since the state at a charge of +1 misses being stable by 0.38 eV where it comes nearest. In that state, with one unpaired electron and 91% of the atoms' spin on two O, its 12 nearest O (at first 2.66 to 2.91 Å away) move by up to 0.2 Å outwards and 0.6 Å inwards, and two O have formed a bond of 1.34 Å.", "At a charge of +2 and 0 at least one starting structure didn't settle, or rearranged the whole cell, and is left out. At a charge of 0 or above, the vacancy's holes can bond the anions around it in many ways. So further starting structures brought those anions together, or moved one towards the empty site. The most promising new structures, if any, were also relaxed in r²SCAN, and count where it finds them clearly lower. A still lower one isn't ruled out.", "Another form of this crystal is 3 meV per atom lower, so this one may be unstable to a distortion that this supercell can't hold."], "on_the_method": {"known_error": "This sort of defect wasn't checked systematically, but donors' levels deeper than 0.1 eV were 0.4 eV from measured ones on average, and anion vacancies' 0.6 eV; formation energies were 0.5 eV off for Schottky and Frenkel pairs, nearly all in halides, and a like calculation of neutral oxygen vacancies was 0.8 eV off."}}, "run_times": {"this_property": ["Our DFT code, r²SCAN single point (19 atoms, 49 k-points): 7 s on 4 vCPUs (Intel Xeon).", "Our DFT code, HSE06 single point with band energies (19 atoms, 49 k-points, bands at 3 k-points): 43 s on 16 vCPUs (Intel Xeon).", "Our DFT code, r²SCAN single point with band energies (19 atoms, 108 k-points, bands at 4 k-points): 11 s on 4 vCPUs (Intel Xeon).", "Our DFT code, r²SCAN DFPT Γ-point phonons, permittivity and Born charges with their ground state (19 atoms, 64 k-points, further k-points of its own for the field's response): 39 s on 16 vCPUs (AMD EPYC).", "pydefect, finite-size charge corrections, 35 runs: 2 to 5 s each on 4 vCPUs, summing to 80 s.", "Its runs, timed or not, include those on the perfect crystal, and any on an element, but not those behind its hull of competing phases."]}}